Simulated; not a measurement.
{"about": "The threshold displacement energy is the least kinetic energy that one atom of a crystal has to be given for a defect to be left behind. It decides which ions and electrons damage the crystal in plasma etching, ion implantation and electron microscopy, and it depends strongly on the direction of the kick.", "case": "Si, bonded to 4 O, in SiO2 (α-quartz structure), kicked in one direction (about 3° off the line of one of its bonds, towards that neighbour, 3° from pointing at a bonded neighbour)", "series": ["Displacing Si, bonded to 4 O, in SiO2 (α-quartz structure), as the kick's direction (indexed in hexagonal axes) changes", "Displacing an atom A, bonded to 4 X, in crystals AX2 of the α-quartz structure, with the kick's direction fixed (about 3° off the line of one of its bonds, towards that neighbour, 3° from pointing at a bonded neighbour), as the crystal changes"], "method": "Born–Oppenheimer molecular dynamics in r²SCAN, in VASP (plane waves to 400 eV, the PAW files Si_GW, O_GW_new, the Γ point alone, no spin, and Gaussian smearing of 0.1 eV), in a cell of 180 atoms at the lattice constants of r²SCAN. One atom of the relaxed crystal is given the kick, and our own velocity Verlet integrator moves the atoms on VASP's forces. Friction on the half of the atoms that lie farthest from the kick stands in for the rest of the crystal. A trajectory ends once every atom is back on a site of its own element, though not necessarily its first one, or once the damage has stopped changing. What is left is then relaxed, and counts as damage if an atom is still out of place and the cell lies over 0.5 eV above the perfect one. The kick is raised in strides of 20%, or more while no atom gets far, and the first stride that leaves damage is halved. Where an atom first went over 1.8 bonds and came back, at under two thirds of the threshold, the kicks 9.5% on either side are tried too.", "limits": "The nuclei are classical and start at rest, with no thermal or zero-point motion, which would blur the threshold. The electrons stay in their lowest state without spin, so excited states and doping play no part. The cell as a whole is neutral, though a vacancy and an interstitial in it can take opposite charges. Damage counts as lasting if it's still there at the end, however small the barrier to its healing, so much of it may not survive at room temperature. A stronger kick doesn't always leave more damage, and a narrow window of damage can be missed between the kicks that were tried, or below them.", "tests_of_the_method": "The cell's size, the friction and the rules for ending a trajectory were tested without DFT, on 180 thresholds in eight classical models of Si, diamond, SiC, GaN, CdTe, quartz and MgO, against longer runs in cells of about 4,000 atoms with no friction, and with the damage relaxed in both. Of the thresholds for any damage, 60% were the same and 86% within 20%, but 8% differed by over a factor of 1.5, and those for a vacancy and an interstitial did about as well. In the same models a search in steps of 9.5% found a lower window of damage in a tenth of the cases, a median 30% lower. The PAW files' errors at short range are from two free atoms' energy in r²SCAN, in VASP at 400 eV, less that with all electrons, in PySCF. Of 24 relaxed vacancy–interstitial pairs that were drawn at random (in Al2O3, AlN, GaAs, Ge, MgO, Si3N4, SiC, SiGe, SiO2), and run for 0.5 ps at about 250 K, 24 lasted. ", "lab_check": "In oxides this method missed its check against measurements. It sets r²SCAN's least threshold for a vacancy and an interstitial, over 10 to 16 directions, against one study's least threshold for each atom, as measured by irradiation with electrons: Al in Al2O3, 16.4 against 18 eV (−9%, Radiation Effects 74, 181 (1983)); O in Al2O3, 21.6 against 76 eV (−72%, Radiation Effects 74, 181 (1983)); O in MgO, 19.7 against 49 eV (−60%, J. Chem. Phys. 90, 807 (1989)). Other measurements for O in Al2O3 run from 40 to 90 eV. The median error is 60%, against a pass mark of 25%. Of the 3 pairs whose measured values differ by a factor of 1.5 or more, 3 are in the right order, against a mark of 80%, and the error in their log ratios is 81% of those ratios' size, against a mark of 50%. That is 3 of the 6 atoms that were planned, and the rest were left out for their cost and their little use in chips. Our damage may be among any element and has to last only a picosecond or less, whereas a measurement is put down to one element, and sees only defects that last far longer. The cause of the miss isn't known. These lowest pairs were each run for 0.5 ps at about 280 K and at 890 K. That of O in Al2O3 healed in one of its two runs, but the next lowest, at 23.7 eV, lasted, as did the other two.", "crystal_in_r²SCAN": {"name": "SiO2 (α-quartz structure)", "axes_in_which_directions_are_indexed_Å": {"a": [4.908, 0.0, 0.0], "b": [-2.454, 4.25, 0.0], "c": [0.0, 0.0, 5.402]}, "volume_per_atom_Å³": 12.52, "masses_Da": {"Si": 28.08, "O": 16.0}, "shortest_distance_between_the_supercell's_images_Å": 14.1, "the_struck_atom's_bonds_Å": {"O": [1.62, 1.62, 1.62, 1.62]}, "the_struck_atom's_Bader_charge": 3.23, "mean_Bader_charges": {"Si": 3.23, "O": -1.62}}, "direction": {"name": "about 3° off the line of one of its bonds, towards that neighbour, 3° from pointing at a bonded neighbour", "unit_vector": [-0.607, -0.725, -0.326], "atoms_near_its_line": [{"element": "O", "ahead_Å": 1.61, "aside_Å": 0.1}, {"element": "Si", "ahead_Å": 2.83, "aside_Å": 1.16}, {"element": "O", "ahead_Å": 3.96, "aside_Å": 1.19}]}, "threshold_displacement_energy_in_r²SCAN": {"for_any_lasting_damage": {"eV": 28.4, "between_eV": [27.1, 29.7]}, "for_a_vacancy_and_an_interstitial": {"eV": 28.4, "between_eV": [27.1, 29.7]}, "about": "Each is the middle of the two kicks that it lies between. The second needs an empty site: one that is left over when as many sites as possible are each given an atom of their own, within 0.8 of their shortest bond, or 0.65 for an atom of another element that has a nearer site. In this open network, an atom with up to four neighbours also fills its first site while it keeps half of them, and has no bond to its own element. And a left-over site with up to four neighbours counts as empty only if the changes in all the atoms' coordination numbers, taken without sign and with 2 more for each bond between anions, add up to more than its own number of neighbours. Otherwise the network is taken to have only switched bonds. The second is usually sought up to three times the first, or 153 eV. The first also counts switched bonds and swapped atoms, if they cost over 0.5 eV. Either counts damage among any of the crystal's elements, and not only the struck one."}, "kicks_tried_in_r²SCAN": [{"kick_eV": 11.9, "outcome": "no damage: the crystal healed", "farthest_move_of_the_struck_atom_Å": 0.64, "most_kinetic_energy_of_another_atom_eV": 5.7, "fs": 124, "steps": 54, "drift_in_energy_as_percent_of_the_kick": 2.6}, {"kick_eV": 14.3, "outcome": "no damage: the crystal healed", "farthest_move_of_the_struck_atom_Å": 0.78, "most_kinetic_energy_of_another_atom_eV": 7.1, "fs": 171, "steps": 67, "drift_in_energy_as_percent_of_the_kick": 4.9}, {"kick_eV": 17.2, "outcome": "no damage: the crystal healed", "farthest_move_of_the_struck_atom_Å": 0.84, "most_kinetic_energy_of_another_atom_eV": 8.9, "fs": 210, "steps": 90, "drift_in_energy_as_percent_of_the_kick": 2.8}, {"kick_eV": 20.6, "outcome": "no damage: the crystal healed", "farthest_move_of_the_struck_atom_Å": 0.89, "most_kinetic_energy_of_another_atom_eV": 11.0, "fs": 295, "steps": 127, "drift_in_energy_as_percent_of_the_kick": 2.8}, {"kick_eV": 24.8, "outcome": "no damage: the crystal healed", "farthest_move_of_the_struck_atom_Å": 0.92, "most_kinetic_energy_of_another_atom_eV": 13.7, "fs": 193, "steps": 84, "drift_in_energy_as_percent_of_the_kick": 0.7}, {"kick_eV": 27.1, "outcome": "no damage: the crystal healed", "farthest_move_of_the_struck_atom_Å": 0.76, "most_kinetic_energy_of_another_atom_eV": 15.2, "fs": 341, "steps": 132, "drift_in_energy_as_percent_of_the_kick": 1.7}, {"kick_eV": 29.7, "outcome": "damage (empty sites: 1 O; atoms between sites or sharing one: 1 O and 2 Si; atoms that are shifted, but keep their neighbours: 1 O)", "farthest_move_of_the_struck_atom_Å": 1.27, "most_kinetic_energy_of_another_atom_eV": 16.8, "stored_energy_eV": 9.0, "fs": 290, "steps": 115, "drift_in_energy_as_percent_of_the_kick": 0.8}], "course_of_the_weakest_damaging_kick_in_r²SCAN": {"kick_eV": 29.7, "columns": ["fs", "the struck atom's distance from its site, Å", "its kinetic energy, eV", "the cell's potential energy, eV"], "rows": [[3.94, 0.52, 15.23, 11.97], [5.61, 0.65, 5.2, 13.44], [7.39, 0.73, 1.32, 10.46], [11.34, 0.78, 0.34, 11.15], [16.8, 0.79, 0.47, 12.35], [24.62, 0.73, 0.35, 15.66], [36.74, 0.66, 0.32, 19.51], [56.72, 0.6, 0.16, 21.27], [81.52, 0.3, 1.03, 18.63], [122.46, 0.93, 0.37, 17.58], [185.75, 1.19, 0.12, 16.72], [276.43, 0.89, 0.02, 15.01]], "highest_potential_energy": {"eV": 21.27, "as_percent_of_the_kick": 72, "fs": 56.7, "the_struck_atom's_distance_from_its_site_Å": 0.6}, "most_kinetic_energy_of_another_atom": {"element": "O", "eV": 16.83, "fs": 7.4}, "closest_approaches_Å": {"O–O": 1.74, "O–Si": 1.14, "Si–Si": 2.41}, "error_of_the_PAW_files_for_two_free_atoms_that_close_as_percent_of_the_kick": {"O–Si": -0.8}}, "what_it_leaves_in_r²SCAN": {"kick_eV": 29.7, "the_struck_atom_ends": "between sites, 1.0 Å from its start", "empty_sites": [{"element": "O", "from_the_struck_atom's_site_Å": 1.62}], "atoms_out_of_place": 4, "those_atoms": [{"atom": "another O (number 93)", "moved_Å": 2.91, "nearest_site": "O", "from_that_site_Å": 1.62, "from_the_nearest_empty_site_or_its_periodic_image_Å": 2.91, "neighbours_Å": [["Si", 1.66], ["Si", 1.74]]}, {"atom": "another Si (number 28)", "moved_Å": 1.3, "nearest_site": "Si", "from_that_site_Å": 1.3, "from_the_nearest_empty_site_or_its_periodic_image_Å": 2.91, "neighbours_Å": [["O", 1.57], ["O", 1.6], ["O", 1.6], ["O", 1.86]]}, {"atom": "the struck Si (number 0)", "moved_Å": 1.01, "nearest_site": "Si", "from_that_site_Å": 1.01, "from_the_nearest_empty_site_or_its_periodic_image_Å": 2.59, "neighbours_Å": [["O", 1.56], ["O", 1.58], ["O", 1.62], ["O", 1.87], ["Si", 2.48]]}, {"atom": "another O (number 34)", "moved_Å": 0.85, "nearest_site": "O", "from_that_site_Å": 0.85, "from_the_nearest_empty_site_or_its_periodic_image_Å": 3.63, "neighbours_Å": [["Si", 1.56], ["Si", 1.76]], "note": "It keeps the neighbours that it started with."}], "atoms_that_took_a_like_atom's_site": 0, "stored_energy_eV": 9.0, "stored_as_percent_of_the_kick": 30}, "energies_by_method": {"about": "Single points in VASP, without spin, on the r²SCAN structures from the kick of 29.7 eV, each less the perfect cell's energy in the same method. They show how far the methods agree on the energies behind the threshold, and aren't thresholds themselves.", "potential_energy_of_its_highest_frame": {"r²SCAN": {"eV": 21.27}, "PBEsol": {"eV": 19.51, "percent_over_r²SCAN": -8.3}, "RPBE": {"eV": 19.77, "percent_over_r²SCAN": -7.0}, "HSE06": {"eV": 21.72, "percent_over_r²SCAN": 2.1}, "with_other_settings": {"r²SCAN on four k-points": {"eV": 21.27, "percent_over_r²SCAN": 0.0}}, "the_methods_agree_on_its_sign": true}, "energy_stored_in_the_relaxed_damage": {"r²SCAN": {"eV": 9.0}, "PBEsol": {"eV": 8.52, "percent_over_r²SCAN": -5.3}, "RPBE": {"eV": 9.13, "percent_over_r²SCAN": 1.5}, "HSE06": {"eV": 9.48, "percent_over_r²SCAN": 5.3}, "with_other_settings": {"r²SCAN on four k-points": {"eV": 8.99, "percent_over_r²SCAN": 0.0}}, "the_methods_agree_on_its_sign": true}, "spin": "In r²SCAN, a start from parallel moments on the atoms around the damage finds no lower state with spin."}, "projectiles_from_r²SCAN's_threshold_for_any_damage": {"about": "The least energy with which each could hand a free atom of this element 28.4 eV, in one head-on collision. These aren't a real ion's thresholds: it loses energy on its way in and pushes on several atoms at once, but in a compound can hand on more by way of another element's atom.", "ions_eV": {"H": 212.0, "He": 65.0, "B": 35.4, "F": 29.5, "Ar": 29.3, "As": 35.8, "Xe": 48.9}, "electron_keV": 284.0}, "structures": {"about": "Lengths are in Å, positions are Cartesian, and atoms are counted from 0.", "primitive_cell": {"symbols": ["Si", "Si", "Si", "O", "O", "O", "O", "O", "O"], "cell": [[4.9076, 0.0, 0.0], [-2.4538, 4.2501, 0.0], [0.0, 0.0, 5.4025]], "positions": [[2.2936, 0.0, 3.6016], [3.7608, 1.9863, 1.8008], [1.307, 2.2638, 0.0], [-1.0976, 3.095, 2.9776], [0.3223, 1.752, 1.1768], [0.7753, 3.6532, 4.7784], [3.2291, 0.5969, 2.4248], [1.3562, 1.1551, 4.2256], [2.7761, 2.4981, 0.624]]}, "struck_atom_of_the_primitive_cell": 0, "supercell_in_primitive_vectors": [[-1, -3, 1], [3, 1, -1], [0, 2, 2]], "struck_atom_of_the_supercell": {"number": 0, "starts_at": [7.2, -8.5, 9.005]}, "supercell_after_the_kick_of_29.7_eV": {"symbols": ["Si", "Si", "Si", "O", "O", "O", "O", "O", "O", "Si", "Si", "Si", "O", "O", "O", "O", "O", "O", "Si", "Si", "Si", "O", "O", "O", "O", "O", "O", "Si", "Si", "Si", "O", "O", "O", "O", "O", "O", "Si", "Si", "Si", "O", "O", "O", "O", "O", "O", "Si", "Si", "Si", "O", "O", "O", "O", "O", "O", "Si", "Si", "Si", "O", "O", "O", "O", "O", "O", "Si", "Si", "Si", "O", "O", "O", "O", "O", "O", "Si", "Si", "Si", "O", "O", "O", "O", "O", "O", "Si", "Si", "Si", "O", "O", "O", "O", "O", "O", "Si", "Si", "Si", "O", "O", "O", "O", "O", "O", "Si", "Si", "Si", "O", "O", "O", "O", "O", "O", "Si", "Si", "Si", "O", "O", "O", "O", "O", "O", "Si", "Si", "Si", "O", "O", "O", "O", "O", "O", "Si", "Si", "Si", "O", "O", "O", "O", "O", "O", "Si", "Si", "Si", "O", "O", "O", "O", "O", "O", "Si", "Si", "Si", "O", "O", "O", "O", "O", "O", "Si", "Si", "Si", "O", "O", "O", "O", "O", "O", "Si", "Si", "Si", "O", "O", "O", "O", "O", "O", "Si", "Si", "Si", "O", "O", "O", "O", "O", "O"], "cell": [[2.4538, -12.7503, 5.4025], [12.269, 4.2501, -5.4025], [-4.9076, 8.5002, 10.8049]], "positions": [[7.61, -7.85, 9.66], [8.75, -6.38, 7.29], [6.24, -6.27, 5.44], [3.71, -5.32, 8.33], [5.19, -6.57, 6.6], [5.63, -4.91, 10.17], [8.33, -7.63, 8.26], [6.03, -7.49, 9.61], [7.72, -6.18, 6.08], [4.71, -4.25, 8.97], [6.32, -2.34, 7.27], [3.9, -2.11, 5.41], [1.26, -1.11, 8.35], [2.83, -2.32, 6.61], [3.19, -0.55, 10.1], [5.78, -3.74, 7.87], [3.86, -3.04, 9.59], [5.38, -1.91, 6.03], [4.79, -4.22, 14.31], [6.22, -2.22, 12.56], [3.75, -1.91, 10.75], [1.43, -1.15, 13.81], [2.77, -2.47, 11.91], [3.18, -0.63, 15.74], [5.74, -3.67, 13.12], [3.91, -2.98, 14.85], [5.2, -1.65, 11.44], [2.4, -0.15, 3.74], [3.58, 1.0, 0.97], [1.17, 2.22, -0.08], [-1.26, 3.3, 2.91], [0.2, 1.78, 1.09], [0.61, 4.02, 5.28], [3.09, 0.44, 2.34], [1.76, 0.74, 4.84], [2.73, 2.23, 0.4], [2.23, 0.05, 8.92], [3.65, 2.05, 7.11], [1.31, 2.4, 5.2], [-1.09, 3.2, 8.38], [0.39, 1.83, 6.53], [0.69, 3.68, 10.3], [3.11, 0.65, 7.71], [1.33, 1.23, 9.58], [2.81, 2.73, 5.93], [2.32, 0.0, 14.51], [3.74, 2.03, 12.67], [1.28, 2.26, 10.82], [-1.0, 2.94, 13.83], [0.31, 1.63, 11.95], [1.03, 3.62, 15.48], [3.28, 0.65, 13.39], [1.3, 1.07, 15.12], [2.73, 2.48, 11.49], [-0.15, 4.31, 9.07], [1.3, 6.25, 7.24], [-1.02, 6.44, 5.28], [-3.22, 7.19, 8.52], [-1.99, 5.93, 6.5], [-1.66, 8.18, 10.5], [0.87, 4.9, 7.99], [-1.04, 5.57, 9.67], [0.42, 6.76, 5.99], [-0.1, 4.13, 14.45], [1.32, 6.24, 12.67], [-1.14, 6.55, 10.93], [-3.54, 7.2, 13.97], [-2.21, 6.02, 11.99], [-1.24, 7.63, 15.25], [0.66, 4.89, 13.23], [-1.11, 5.07, 15.27], [0.27, 6.91, 11.6], [9.68, -4.21, 3.64], [11.1, -2.23, 1.81], [8.64, -1.96, -0.03], [6.44, -1.22, 3.07], [7.59, -2.54, 1.07], [8.17, -0.56, 4.97], [10.55, -3.6, 2.44], [8.82, -3.03, 4.35], [10.05, -1.67, 0.7], [9.75, -4.13, 9.01], [11.33, -2.3, 7.22], [8.78, -1.95, 5.55], [6.27, -1.22, 8.45], [7.83, -2.53, 6.73], [8.12, -0.47, 10.23], [10.79, -3.68, 7.86], [8.9, -2.9, 9.62], [10.24, -1.67, 6.2], [7.29, -0.02, 3.73], [8.7, 1.95, 1.84], [6.2, 2.18, -0.03], [1.0, 2.6, 3.58], [5.13, 1.37, 0.92], [5.64, 3.59, 4.93], [8.26, 0.59, 2.59], [6.25, 1.11, 4.25], [7.58, 2.36, 0.75], [7.16, 0.0, 9.02], [8.66, 1.89, 7.18], [6.18, 2.16, 5.47], [3.75, 3.1, 8.37], [5.17, 1.69, 6.62], [5.65, 3.65, 10.16], [8.1, 0.52, 7.8], [6.18, 1.14, 9.61], [7.67, 2.43, 6.02], [7.22, 0.0, 14.43], [8.61, 2.11, 12.66], [6.17, 2.26, 10.8], [3.77, 3.18, 13.81], [5.19, 1.78, 12.0], [5.71, 3.62, 15.57], [8.1, 0.69, 13.28], [6.24, 1.06, 15.16], [7.64, 2.49, 11.39], [4.71, 4.22, 8.98], [6.23, 6.08, 7.06], [3.53, 6.42, 5.36], [1.31, 7.42, 8.36], [2.85, 6.06, 6.74], [3.22, 7.93, 10.13], [5.68, 4.76, 7.78], [3.86, 5.45, 9.58], [5.26, 6.2, 5.6], [14.78, -4.44, 3.68], [15.95, -2.26, 1.8], [13.52, -2.06, -0.09], [11.26, -1.12, 2.98], [12.49, -2.52, 1.06], [13.11, -0.6, 4.84], [15.6, -3.66, 2.43], [13.77, -3.03, 4.03], [14.97, -1.81, 0.56], [12.23, -0.01, 3.62], [13.6, 2.0, 1.79], [11.11, 2.16, -0.06], [8.8, 3.16, 2.91], [10.1, 1.68, 1.11], [10.61, 3.65, 4.78], [13.2, 0.59, 2.47], [11.27, 1.17, 4.2], [12.58, 2.3, 0.57], [12.12, 0.06, 9.05], [13.62, 2.02, 7.22], [11.13, 2.25, 5.39], [8.71, 2.99, 8.37], [10.12, 1.67, 6.53], [10.65, 3.64, 10.05], [13.15, 0.64, 7.97], [10.99, 1.06, 9.55], [12.55, 2.51, 6.13], [9.76, 4.3, 3.56], [11.24, 6.33, 1.77], [8.72, 6.51, 0.04], [6.24, 7.61, 2.92], [7.75, 6.08, 1.29], [8.09, 7.91, 4.83], [10.72, 4.93, 2.45], [8.8, 5.45, 4.18], [10.18, 6.78, 0.63], [9.63, 4.19, 8.93], [11.13, 6.17, 7.19], [8.72, 6.53, 5.37], [6.11, 7.36, 8.03], [7.7, 5.89, 6.48], [8.02, 7.75, 9.96], [10.5, 4.77, 7.7], [8.67, 5.3, 9.56], [10.15, 6.82, 6.06], [7.08, 8.42, 8.84], [8.61, 10.51, 7.28], [6.25, 10.91, 5.43], [3.84, 11.59, 8.37], [5.22, 10.28, 6.5], [5.73, 12.07, 10.13], [8.03, 9.07, 7.69], [6.16, 9.54, 9.55], [7.67, 11.2, 6.14]]}}, "run_times": ["r²SCAN relaxation of the crystal's own cell in VASP (9 atoms): 445 s on 16 vCPUs (AMD EPYC).", "r²SCAN relaxation in VASP (180 atoms): 1,150 s on 32 vCPUs (AMD EPYC).", "a leg of a r²SCAN trajectory in VASP, 20 runs (180 atoms): 1,411 to 4,903 s each on 32 vCPUs (AMD EPYC, Intel Xeon).", "r²SCAN relaxation after a trajectory, in VASP (180 atoms): 2,241 s on 32 vCPUs (AMD EPYC).", "single points in VASP (r²SCAN, PBEsol, RPBE), 3 runs (180 atoms): 219 to 465 s each on 32 vCPUs (AMD EPYC, Intel Xeon).", "single point in VASP (r²SCAN), 4 runs (180 atoms): 310 to 1,073 s each on 32 vCPUs (AMD EPYC).", "single points in VASP (r²SCAN, HSE06), 3 runs (180 atoms): 1,239 to 1,849 s each on 32 vCPUs (AMD EPYC, Intel Xeon).", "r²SCAN single point in VASP, with Bader's charges by critic2 (180 atoms): 228 s on 32 vCPUs (Intel Xeon)."]}